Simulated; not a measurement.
{"formula": "Li4Fe3Cr3Sn2O16", "space_group": "P1", "property": "orbital make-up of the electronic states", "method": {"name": "r²SCAN+U (U = 2.5 eV on Fe and 1 eV on Cr), with Löwdin's projections of the states", "program": "our DFT code", "known_error": "In our tests on eleven compounds of Cr to Ni, VASP's U, which acts on other orbitals than our DFT code's, gave the d states 1 to 9 points more of the valence edge, in one made the lowest empty state another band's, and moved the d states' centre up by up to 0.4 eV and the anion's p down by up to 0.6 in the five where those were compared, while another choice of orbitals often changes a share by 10 to 60% of itself."}, "notes": ["Our DFT code projects the states on free atoms' orbitals, made orthogonal by Löwdin's method, and our own script averages over energy, so counts and shares are approximate.", "A shell's centre is the mean energy of the middle 80% of its filled states, over all its element's atoms, and its marks are the means around their 10% and 90% points. Its count includes its share of the bonds, so a formally empty shell has one too.", "What a shell has below the lowest energy that is counted, as in the 2s bands of N, O and F, is left out, so its count can be short.", "Energies are from the valence-band top, and states are counted down to −12 eV, or −17 for Sn 5s. A shell may have gaps between its marks, so its centre is a mean and needn't be a level. Weight in a distant band can pull a mark far out, and the centre too.", "The U lowers the filled states of the shell that it acts on and raises the empty ones, so these figures depend on its size.", "The shares of the highest filled and the lowest empty state are means over any states that are degenerate with them. Those within 0.3 eV can differ, since a flatter band nearby can outweigh that state.", "The rest of the states lies in shells that aren't named, such as most elements' outer s, or in no orbital, as between the atoms. Most metals' empty p shells aren't projected on, so their neighbours' counts and shares take in part of that weight.", "These states are calculated without spin–orbit coupling, which would split Sn 5p.", "The remaining notes are on the crystal's structure and ground state.", "In our tests on oxides, the gap in r²SCAN with a U missed measured ones by 0.5 eV on average, and was about as often too wide as too narrow.", "r²SCAN+U can choose the wrong magnetic order, or give one to a crystal that really has none."], "caution": "The crystal's structure or ground state is in some doubt; see the notes after the results.", "values": {"filled_shells": {"Fe 3d": {"electrons_per_atom": 5.6, "centre_eV": -6.01, "lower_mark_eV": -7.3, "upper_mark_eV": -2.2}, "Cr 3d": {"electrons_per_atom": 4.0, "centre_eV": -2.67, "lower_mark_eV": -5.4, "upper_mark_eV": -0.2}, "Sn 5s": {"electrons_per_atom": 0.6, "centre_eV": -6.8, "lower_mark_eV": -7.7, "upper_mark_eV": -3.6}, "Sn 5p": {"electrons_per_atom": 0.9, "centre_eV": -4.43, "lower_mark_eV": -6.1, "upper_mark_eV": -2.2}, "O 2p": {"electrons_per_atom": 5.1, "centre_eV": -3.08, "lower_mark_eV": -5.6, "upper_mark_eV": -1.1}}, "shares_within_0.3_eV_of_the_valence_band_top_percent": {"Cr 3d": 47, "O 2p": 43, "Fe 3d": 5, "the rest": 4}, "shares_within_0.3_eV_of_the_conduction_band_bottom_percent": {"Cr 3d": 55, "O 2p": 37, "Fe 3d": 3, "the rest": 4}, "shares_of_the_highest_filled_state_percent": {"Cr 3d": 54, "O 2p": 40, "Fe 3d": 1, "Sn 5s": 1, "the rest": 3}, "shares_of_the_lowest_empty_state_percent": {"Cr 3d": 63, "O 2p": 32, "Fe 3d": 1, "the rest": 4}}, "structure": {"cell": {"a": 5.891, "b": 5.886, "c": 9.619, "alpha": 89.93, "beta": 90.47, "gamma": 119.98}, "sites": [["Li", "1a", 0, 0, 0], ["Li", "1a", 0.0039, 1.0091, 0.5011], ["Li", "1a", 0.3439, 0.6668, 0.5993], ["Li", "1a", 0.6856, 0.3488, 0.0972], ["Fe", "1a", 0.183, 0.3465, 0.2787], ["Fe", "1a", 0.1703, 0.8327, 0.2833], ["Fe", "1a", 0.3469, 0.1805, 0.7844], ["Cr", "1a", 0.6656, 0.8435, 0.2758], ["Cr", "1a", 0.8297, 0.167, 0.7747], ["Cr", "1a", 0.8406, 0.6632, 0.7797], ["Sn", "1a", 0.3426, 0.6729, 0.0012], ["Sn", "1a", 0.6759, 0.3403, 0.5025], ["O", "1a", 0.0496, 0.5339, 0.155], ["O", "1a", 0.1606, 0.3247, 0.8957], ["O", "1a", 0.1716, 0.8488, 0.8952], ["O", "1a", 0.3288, 0.1609, 0.3971], ["O", "1a", 0.3658, 0.6831, 0.3875], ["O", "1a", 0.5098, 0.977, 0.1578], ["O", "1a", 0.4999, 0.5308, 0.153], ["O", "1a", 0.526, 0.4834, 0.6569], ["O", "1a", 0.5381, 0.0368, 0.6585], ["O", "1a", 0.6848, 0.8419, 0.8912], ["O", "1a", 0.6909, 0.3327, 0.8866], ["O", "1a", 0.8459, 0.1689, 0.3928], ["O", "1a", 0.8405, 0.6862, 0.3954], ["O", "1a", 0.9752, 0.4842, 0.6557], ["O", "1a", 0.9932, 0.9968, 0.1864], ["O", "1a", 0.9979, 0.0062, 0.6882]], "relaxed_in": "r²SCAN+U (U = 2.5 eV on Fe and 1 eV on Cr)", "starting_structure": "a calculated one from the Materials Project"}, "ground_state": {"method": "r²SCAN+U", "program": "our DFT code", "energy_above_hull_meV_per_atom": 44, "magnetic_order": "antiferromagnetic"}, "notes_on_the_results": {"notes": ["The remaining notes are on the crystal's structure and ground state.", "The electrons with a U may settle in several states, and this is the lowest that a search found in this cell."]}, "run_times": {"this_property": ["Our DFT code, r²SCAN+U single point with density of states (56 atoms, 60 k-points, 360-point k-mesh for the density of states, spin-polarised): 33 min on 16 vCPUs (Intel Xeon)."]}}